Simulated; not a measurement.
{"formula": "Ni6PtCu2", "space_group": "C2/m", "property": "plasma frequency and Fermi velocity", "method": {"name": "r²SCAN", "program": "The DFT code and BoltzTraP2 26.3.1", "known_error": "In our tests on 28 metals, its plasma frequencies missed the measured ones by 13% in the median and were mostly too high, most of all in the magnets Fe and FeSn, at 1.7 and 2.6 times the measured."}, "notes": ["BoltzTraP2 interpolated the bands from 11944 irreducible k-points. The sums over the Fermi surface are at 300 K, without spin–orbit coupling. The plasma frequency is Drude's, unscreened. All electrons are taken to have one mean free path λ, which isn't calculated. Correlations that make electrons heavier are left out.", "These are the figures of the magnetic order that is given, and can change much with that order.", "The remaining notes are on the crystal's structure and ground state.", "r²SCAN can give a metal moments that are too large, or that the real one lacks, and can choose the wrong order."], "values": {"plasma_frequency_eV": 5.12, "rms_fermi_velocity_1e5_m_per_s": 3.36, "resistivity_times_mean_free_path_1e-16_ohm_m2": 9.27, "lowest_plasma_frequency_eV": 4.84, "highest_plasma_frequency_eV": 5.41, "resistivity_times_mean_free_path_along_best_axis_1e-16_ohm_m2": 7.99, "resistivity_times_mean_free_path_along_worst_axis_1e-16_ohm_m2": 10.6, "spin_polarisation_of_current_percent": 62}, "structure": {"cell": {"a": 7.953, "b": 3.57, "c": 7.573, "beta": 108.65}, "sites": [["Ni", "4i", 0.0031, 0, 0.3421], ["Ni", "4i", 0.3363, 0, 0.1195], ["Ni", "4i", 0.337, 0, 0.4473], ["Pt", "2a", 0, 0, 0], ["Cu", "4i", 0.326, 0, 0.7683]], "relaxed_in": "r²SCAN", "starting_structure": "a calculated one from the Alexandria database"}, "ground_state": {"method": "r²SCAN", "program": "dft", "energy_above_hull_meV_per_atom": 60, "magnetic_order": "ferromagnetic"}, "notes_on_the_results": {"notes": ["The plasma frequency is 5.41 eV at 8° from c, 5.08 at 8° from the normal to the bc plane and 4.84 along b, with a root mean square of 5.12.", "The resistivity times λ is 7.99 × 10⁻¹⁶ Ω m² at 3° from the normal to the ab plane, 9.64 along b and 10.6 at 3° from a, with a harmonic mean of 9.27.", "The mean plasma frequency is 4.61 eV for the majority spin and 2.22 eV for the minority spin, which add in squares. In these sums the two spins have 0.15 and 0.85 states per eV and atom, with root-mean-square velocities of 7.77 and 1.58 × 10⁵ m/s. With one relaxation time, the current's spin polarisation is 62%, in favour of the majority spin."]}, "run_times": {"this_property": ["r²SCAN single point with band energies, 50 runs (9 atoms, 1,152 k-points, spin-polarised): from 33 s (bands at 198 k-points) to 69 s (bands at 406 k-points) on 16 vCPUs (AMD EPYC), summing to 42 min.", "BoltzTraP2, band interpolation and Boltzmann transport, 3 runs (9 atoms): from 52 s (17 bands, 198 irreducible k-points) to 79 s (18 bands, 1,528 irreducible k-points) on 4 vCPUs (AMD EPYC), summing to 3.2 min.", "BoltzTraP2, band interpolation and Boltzmann transport, 2 runs (9 atoms, 18 bands): 81 s (4,466 irreducible k-points) and 7.9 min (11,944 irreducible k-points) on 32 vCPUs (Intel Xeon).", "Together these used 16 vCPU-hours."]}}